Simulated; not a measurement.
{"formula": "Ag3OsCl2F6", "space_group": "C2/m", "property": "magnetic ordering temperature, exchange couplings and magnons", "method": {"name": "r²SCAN fit to collinear orders' energies, with a classical Monte Carlo", "program": "The DFT code and UppASD 6.0.2", "known_error": "On insulators in our tests, it came within a quarter of the measured ordering temperature for 8 of 17, and was mostly too high."}, "notes": ["The couplings are from the energies of collinear orders, with the relaxed crystal held. 10 runs were made, in cells of up to 24 atoms. The k-meshes have 24 to 27 points.", "They are fitted to E = −Σ J e·e over pairs of unit vectors, so a positive J favours parallel spins. There are 5 couplings, out to 8.7 Å, which take in those of longer bonds. They have as many terms as there are energies, so nothing tests the fit.", "The magnons are from linear spin-wave theory without anisotropy.", "The Curie–Weiss temperature is much rougher than an ordering temperature, and can have the wrong sign where couplings compete.", "A coupling's neighbours are the number of such pairs that an atom of its first site has, on average.", "With the same couplings, quantum spins S would have mean-field and Curie–Weiss temperatures (S + 1)/S times as large as these classical ones.", "The values leave out spin–orbit coupling.", "The remaining notes are on the crystal's structure and ground state.", "With spin–orbit coupling a gap in r²SCAN is usually too narrow, so it needn't be nearer the real one than the gap without.", "The magnetic orders were compared without spin–orbit coupling, which is strong on Os, and can change which is lowest.", "r²SCAN can choose the wrong magnetic order, or give one to a crystal that really has none."], "caution": "The crystal's structure or ground state is in some doubt; see the notes after the results.", "values": {"neel_temperature_K": 6.3, "mean_field_temperature_K": 9.4, "curie_weiss_temperature_K": -12, "model_keeps_the_order": true, "magnon_bandwidth_meV": 1.9, "fastest_magnon_speed_km_per_s": 1.2, "slowest_magnon_speed_km_per_s": 0.68, "mean_spins_with_what_they_induce_μB": {"Os": 3.0}, "chief_couplings": [{"pair": "Os–Os", "distance_Å": 4.57, "neighbours": 2, "spins": "opposed", "J_meV": -0.7}, {"pair": "Os–Os", "distance_Å": 6.97, "neighbours": 2, "spins": "parallel", "J_meV": -0.04}, {"pair": "Os–Os", "distance_Å": 7.55, "neighbours": 4, "spins": "opposed", "J_meV": -0.31}, {"pair": "Os–Os", "distance_Å": 8.34, "neighbours": 4, "spins": "opposed", "J_meV": -0.04}, {"pair": "Os–Os", "distance_Å": 8.7, "neighbours": 4, "spins": "parallel", "J_meV": -0.08}]}, "structure": {"cell": {"a": 13.401, "b": 6.974, "c": 4.568, "beta": 92.09}, "sites": [["Ag", "2a", 0, 0, 0], ["Ag", "4f", 0.25, 0.25, 0.5], ["Os", "2d", 0, 0.5, 0.5], ["Cl", "4i", 0.1817, 0, 0.1661], ["F", "4i", 0.3865, 0, 0.7342], ["F", "8j", 0.063, 0.3045, 0.7277]], "relaxed_in": "r²SCAN", "starting_structure": "a calculated one from the Alexandria database"}, "ground_state": {"method": "r²SCAN", "program": "dft", "energy_above_hull_meV_per_atom": 4, "magnetic_order": "antiferromagnetic"}, "notes_on_the_results": {"notes": ["All of one atom's couplings add up to: Os +2.43 meV. In such a sum each counts as positive where it favours this order. In the model, parallel spins lie 2.8 meV per spin above this order, with the structure held.", "In the model this order is stable against every small turn, so no spiral, canting or other order lies lower.", "The remaining notes are on the crystal's structure and ground state.", "Without a U, the gap in r²SCAN of a compound with moments on an open d shell can be several times too narrow."]}, "run_times": {"this_property": ["r²SCAN single point, 6 runs (24 atoms, 24 k-points, spin-polarised): 25 to 37 s each on 4 vCPUs (Intel Xeon), summing to 3.0 min.", "r²SCAN single point, 4 runs (24 atoms, spin-polarised): from 8 s (24 k-points) to 18 s (3×3×3 k-mesh) on 16 vCPUs, summing to 48 s.", "UppASD, classical Heisenberg Monte Carlo temperature scan with the model's ground state and spin waves (2 spins and 16 couplings per cell, supercells of some thousands of spins): 17 s on 16 vCPUs (Intel Xeon).", "Together these used 29 vCPU-minutes."]}}